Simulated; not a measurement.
{"formula": "SrHg2O2Cl2", "space_group": "P2_1/c", "property": "point defect", "of": {"defect": "Cl vacancy", "site": ["Cl", "4e", 0.4572, 0.6024, 0.1137]}, "method": {"name": "DD-RSH-CAM supercell at one k-point, with the atoms held where r²SCAN left them after a search in PBEsol, and corrected for its size", "program": "VASP 6.6.1, with our DFT code for the band gap and the permittivities, and pydefect 0.10.1 for the correction", "known_error": "Seven anion vacancies' levels were 0.2 eV from measured ones on average."}, "notes": ["In our tests on nine oxides of Zn, Cd or main-group metals, DD-RSH-CAM's gap was always wider than the measured one, by 0.7 eV on average. So this gap may be too wide, and levels may lie nearer one edge or both than is given.", "The remaining notes are on the crystal's structure and ground state.", "The gap in r²SCAN is typically 20 to 30% too narrow, by our tests."], "caution": "Some of these results are doubtful; see the notes after them.", "structure": {"cell": {"a": 8.297, "b": 7.103, "c": 11.597, "beta": 122.32}, "sites": [["Sr", "4e", 0.1523, 0.1236, 0.3752], ["Hg", "4e", 0.233, 0.5629, 0.6051], ["Hg", "4e", 0.397, 0.6696, 0.3658], ["O", "4e", 0.1522, 0.6827, 0.7288], ["O", "4e", 0.3266, 0.0767, 0.9972], ["Cl", "4e", 0.0924, 0.1777, 0.6273], ["Cl", "4e", 0.4572, 0.6024, 0.1137]], "relaxed_in": "r²SCAN", "starting_structure": "a calculated one from the Materials Project"}, "values": {"host_band_gap_eV": 4.27, "stable_charges": [1, -1], "further_charges_may_be_stable": true, "transition_levels": [{"charges": "+1/-1", "above_valence_band_eV": 3.83, "below_conduction_band_eV": 0.45}]}, "ground_state": {"method": "r²SCAN", "program": "our DFT code", "energy_above_hull_meV_per_atom": 0, "magnetic_order": "none"}, "notes_on_the_results": {"notes": ["Charges from +1 to −1 were calculated, in a supercell of 56 atoms whose images lie 10.9 Å apart. There, at one mean-value k-point, away from Γ, VASP relaxed seven defect structures with PBEsol, and then, with r²SCAN, the best at each charge that the defect held. A relaxation stops, often at its first step in the second functional, once it is predicted to gain under 4 meV more in the first or 8 meV in the second, and that gain is counted. One that runs out of steps may have up to 50 meV left. The size correction (after Kumagai and Oba) uses a static permittivity of 9.7 to 10.9 by axis. Of two sites it is on the one that is lowest at a charge of +1, by 0.18 eV in PBEsol. Its other charges were started only there, and on another site its levels may differ.", "VASP then ran DD-RSH-CAM on three of the defect's structures and on the perfect cell, with the atoms held. Those are the states that were stable in r²SCAN or might become so, and the hybrid hasn't tested any other charge. The valence-band top is the perfect cell's highest level, moved by r²SCAN's step from its k-point to the true top, and the gap of 4.3 eV is DD-RSH-CAM's by our DFT code. These values leave out spin–orbit coupling, which narrows the ground state's gap by 0.03 eV. DD-RSH-CAM's share of exact exchange falls from 100% at short range to 25% at long range, which is the inverse of the crystal's electronic permittivity, and is half way between at 0.4 Å.", "As the Fermi level rises through the gap, the defect's charge seems to go from +1 to −1. (+1/−1) lies 3.83 eV above the valence-band top and 0.45 eV below the conduction-band bottom. It takes more than one electron at once (negative U), and there the charge 0 lies 0.20 eV higher.", "Counting from the valence-band top, the study from r²SCAN's energies, in HSE06's gap of 3.1 eV, has (+1/0) at 2.79 eV; (0/−1) at 2.83 eV. That puts (+1/0) 0.29 eV and (0/−1) 0.25 eV below HSE06's conduction-band bottom. That study's energy at a charge of 0 isn't plain r²SCAN's, whose self-interaction tends to spread a carrier. The trapped electron's energy is taken from its orbital, as calculated in the same structure without that carrier. Not all of that study's levels are settled.", "At a charge of +1, its 5 nearest Hg (at first 2.99 to 3.27 Å away) move by under 0.05 Å on average, its 2 nearest Sr (at first 3.02 to 3.18 Å away) move about 0.15 Å outwards, its nearest Cl (at first 3.40 Å away) moves about 0.4 Å inwards, and its 3 nearest O (at first 3.41 to 3.58 Å away) move about 0.05 Å inwards. At a charge of −1, its 5 nearest Hg (at first 2.99 to 3.27 Å away) move by under 0.05 Å on average, its 2 nearest Sr (at first 3.02 to 3.18 Å away) move about 0.2 Å outwards, its nearest Cl (at first 3.40 Å away) moves about 0.3 Å inwards, and its 3 nearest O (at first 3.41 to 3.58 Å away) move about 0.1 Å inwards.", "The study in r²SCAN has these doubts, which the hybrid hasn't tested. A separate search, for the crystal's doping limits, found this defect lower, with a formation energy at the valence-band top of 3.84 eV at a charge of −1, though perhaps on another site. So a stable charge or a level may be missing or wrong here."]}, "run_times": {"this_property": ["Our DFT code, r²SCAN DFPT permittivity and Born charges with their ground state (28 atoms, 36 k-points, further k-points of its own for the field's response): 58 s on 16 vCPUs (AMD EPYC 9R45).", "Our DFT code, RPA@r²SCAN dielectric matrix at one q-point with its ground state (28 atoms, 2 k-points, 2,409 empty bands, 100 eV screening cutoff): 2.4 min on 16 vCPUs (AMD EPYC).", "Our DFT code, DD-RSH-CAM single point (28 atoms, 18 k-points): 2.5 min on 32 vCPUs (Intel Xeon).", "Our DFT code, DD-RSH-CAM's screened stand-in single point with band energies (28 atoms, 18 k-points, bands at 1 k-point): 2.3 min on 32 vCPUs (AMD EPYC).", "Our DFT code, r²SCAN single point (28 atoms, 18 k-points): 21 s on 4 vCPUs (Intel Xeon).", "Our DFT code, HSE06 single point with band energies (28 atoms, 18 k-points, bands at 1 k-point): 3.6 min on 32 vCPUs (Intel Xeon).", "Our DFT code, r²SCAN single point with band energies (28 atoms, 36 k-points, bands at 4 k-points): 13 s on 16 vCPUs (AMD EPYC).", "Our DFT code, r²SCAN DFPT Γ-point phonons, permittivity and Born charges with their ground state (28 atoms, 36 k-points, further k-points of its own for the field's response): 4.4 min on 16 vCPUs (Intel Xeon).", "pydefect, finite-size charge corrections, 15 runs: 2 to 4 s each on 4 vCPUs, summing to 38 s.", "Its runs, timed or not, include those on the perfect crystal, and the semilocal search for the defect's structures."]}}